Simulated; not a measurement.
{"formula": "La4Ag2In5", "space_group": "P2/m", "property": "relaxed structure and formation energy", "method": {"name": "r²SCAN", "program": "dft", "known_error": "On alloys and other crystals with few anions or none in our tests, it missed measured formation enthalpies by 0.05 eV per atom and volumes by 1.5% on average. Its competing phases and elements may have used any of our builds. Put on one zero, their energies agreed within 0.13 meV per atom in nine of ten, but about one magnetic run in fifty ended in another state."}, "notes": ["The hull is built from a list of measured and predicted phases of these elements, in the same method. Most of those were relaxed by a learned potential and then loosely by DFT, which in a few left the potential's cell as it was.", "In our tests the cohesive energies of 22 transition metals missed by 0.4 eV per atom on average, and a compound carries its elements' errors in proportion.", "The states at the Fermi level are averaged over about 0.1 eV.", "A label such as La1 counts that element's sites, in the structure's order.", "The formation energy is relative to double hcp La, fcc Ag and tetragonal In.", "Our list of phases has no other structure of this formula, so none was compared."], "caution": "Some of these results are doubtful; see the notes after them.", "values": {"formation_energy_eV_per_atom": -0.499, "energy_above_hull_meV_per_atom": 114, "cohesive_energy_eV_per_atom": 3.54, "band_gap_eV": 0.0, "states_at_fermi_level_per_eV_per_atom": 0.79, "unenhanced_sommerfeld_coefficient_mJ_per_K2_per_mol_of_atoms": 1.87, "density_g_per_cm3": 7.25, "volume_Å3_per_atom": 28.01, "magnetic_order": "ferromagnetic", "kind_of_order_is_decided_in_this_method": false, "net_moment_μB_per_formula_unit": 0.61, "dimensions_of_bonding": 3, "is_polar": false, "nearest_neighbours_Å": {"Ag–Ag": 2.86, "Ag–In": 3.06, "In–In": 3.08, "La–Ag": 3.23}, "neighbours": {"La1": "4 Ag (2 at 3.25 and 2 at 3.26 Å), 6 In (2 at 3.45 and 4 at 3.47 Å) and 3 La (2 at 3.69 and 1 at 3.81 Å)", "La2": "2 Ag at 3.23 Å, 8 In (2 at 3.42, 2 at 3.45 and 4 at 3.49 Å) and 3 La (2 at 3.69 and 1 at 3.79 Å)", "Ag": "3 Ag (1 at 2.86 and 2 at 3.69 Å), 2 In at 3.06 and 3.09 Å and 6 La (2 at 3.23, 2 at 3.25 and 2 at 3.26 Å)", "In1": "6 In (4 at 3.08 and 2 at 3.69 Å) and 4 La at 3.42 Å", "In2": "4 In (1 at 3.08, 1 at 3.12 and 2 at 3.69 Å), 1 Ag at 3.09 Å and 6 La (2 at 3.45, 2 at 3.47 and 2 at 3.49 Å)", "In3": "1 Ag at 3.06 Å, 4 In (1 at 3.08, 1 at 3.12 and 2 at 3.69 Å) and 6 La (2 at 3.45, 2 at 3.47 and 2 at 3.49 Å)"}, "lowest_mixture_of_other_formulas": [{"formula": "La2AgIn3", "space_group": "P3m1", "share_of_atoms": 0.545, "formation_energy_eV_per_atom": -0.631, "structure_is_from": "our own calculations"}, {"formula": "LaAgIn", "space_group": "Imm2", "share_of_atoms": 0.273, "formation_energy_eV_per_atom": -0.546, "structure_is_from": "Alexandria"}, {"formula": "LaIn", "space_group": "I4/mmm", "share_of_atoms": 0.182, "formation_energy_eV_per_atom": -0.66, "structure_is_from": "our own calculations"}], "energy_above_that_mixture_meV_per_atom": 114}, "structure": {"cell": {"a": 8.036, "b": 3.692, "c": 10.418, "beta": 94.41}, "sites": [["La", "2m", 0.2314, 0, 0.5548], ["La", "2m", 0.3347, 0, 0.1201], ["Ag", "2n", 0.4413, 0.5, 0.367], ["In", "1b", 0, 0.5, 0], ["In", "2n", 0.0606, 0.5, 0.2952], ["In", "2n", 0.3026, 0.5, 0.8352]], "relaxed_in": "r²SCAN", "before_relaxation": {"source": "a guess, made by putting other elements into a known structure and scaling its cell", "space_group": "P2/m", "cell": {"a": 8.205, "b": 3.805, "c": 10.074, "beta": 94.53}, "sites": [["La", "2m", 0.2828, 0, 0.5653], ["La", "2m", 0.3117, 0, 0.1482], ["Ag", "2n", 0.4286, 0.5, 0.3705], ["In", "1b", 0, 0.5, 0], ["In", "2n", 0.0443, 0.5, 0.3309], ["In", "2n", 0.342, 0.5, 0.8561]]}}, "notes_on_the_results": {"notes": ["DFT reaches this structure both by itself and after a learned potential has taken the relaxation's first steps. No distortion of lower symmetry was looked for, except any that an order of spins or orbitals brings, so the crystal may be unstable against one.", "The crystal's relaxation moved far from the starting structure.", "The magnetic order is undecided, since the lowest states are too close to rank with confidence. DFT often gives a metal weak moments that the real one lacks, so this one's may not be real."]}, "run_times": {"relaxation_and_ground_state": ["The learned potential PET-MAD, first guess at the structure, which DFT may not use (11 atoms): 12 s on 4 vCPUs (AMD EPYC).", "r²SCAN single point, 3 runs (11 atoms): from 22 s (36 k-points, spin-polarised) to 28 s (30 k-points, spin-polarised) on 4 vCPUs (AMD EPYC), summing to 72 s.", "r²SCAN single point, 12 runs: from 13 s (11 atoms, 120 k-points, spin-polarised, light settings) to 1.7 min (22 atoms, 60 k-points, spin-polarised, light settings) on 16 vCPUs (AMD EPYC), summing to 6.3 min.", "r²SCAN relaxation, 4 runs (11 atoms): from 13 s (120 k-points, 6 steps) to 63 s (140 k-points, spin-polarised, 9 steps) on 16 vCPUs (AMD EPYC), summing to 1.9 min.", "r²SCAN single point with band energies (11 atoms, 280 k-points, bands at 213 k-points, spin-polarised): 38 s on 16 vCPUs (AMD EPYC).", "Together these used 2.5 vCPU-hours."]}}